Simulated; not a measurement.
{"formula": "SrAu2Zn2", "space_group": "I4/mmm", "property": "Mössbauer parameters", "of": {"nucleus": "197Au"}, "method": {"name": "r²SCAN", "program": "dft", "known_error": "Those of linear gold(I) were 11 to 38% too small, and those of square-planar gold(III) up to 1.9 mm/s off, most of all where the measured one is near zero."}, "notes": ["Spin–orbit coupling is left out, which can move the gradients at and beside Au. In our tests it moved some heavy elements' by next to nothing, and Bi's in Bi₂Se₃ by over half.", "The line was fitted to shifts from −1.47 to +2.45 mm/s, so one outside that range may be further off."], "values": {"sites": {"Au": {"isomer_shift_mm_per_s": null, "quadrupole_splitting_mm_per_s": -1.41, "Vzz_1e21_V_per_m2": -13.3, "asymmetry": 0, "Vzz_axis": "along c (towards a neighbouring Au)"}}}, "structure": {"cell": {"a": 4.269, "c": 11.708}, "sites": [["Sr", "2a", 0, 0, 0], ["Au", "4e", 0, 0, 0.3794], ["Zn", "4d", 0, 0.5, 0.25]], "relaxed_in": "r²SCAN", "starting_structure": "a calculated one from the Open Quantum Materials Database"}, "ground_state": {"method": "r²SCAN", "program": "dft", "energy_above_hull_meV_per_atom": 0, "magnetic_order": "none"}, "notes_on_the_results": {"notes": ["The parameters are for atoms at rest. Velocities are for the γ ray of 77.3 keV. The splitting has the sign of eQVzz, for the ground level's tabulated quadrupole moment Q of +547 mb (Stone, IAEA, INDC(NDS)-0833, 2021).", "At Au the isomer shift comes out as +5.28 mm/s.", "By Löwdin's projections in the DFT code, Au's d orbitals hold 9.75 electrons, and dxy + dx²−y² − (dxz + dyz)/2 − dz² is 0.00, with z along the axis of Vzz. These counts move charge from anions to cations, so they compare only between sites with like neighbours, and to about 0.03 electron. A positive imbalance makes Vzz more positive, but uneven p orbitals, which aren't counted, often outweigh it.", "The isomer shift is against a source in Pt, from the density at the nucleus by a straight line that is fitted to the measured shifts of 12 sites. It misses those by nearly a fifth of their range, so the shift isn't given as a value."]}, "run_times": {"this_property": ["r²SCAN single point with electric field gradients (5 atoms, 4,000 k-points): 43 s on 4 vCPUs (Intel Xeon).", "r²SCAN single point with electric field gradients on a coarser k-mesh as a check (5 atoms, 1,728 k-points): 12 s on 4 vCPUs (Intel Xeon).", "r²SCAN single point (5 atoms, 864 k-points): 11 s on 4 vCPUs (AMD EPYC).", "Together these used 4.4 vCPU-minutes."]}}